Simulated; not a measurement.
{"title": "Selective deposition: a molecule's loss from a full layer of benzaldehyde on bare Ru(0001), by H₂O [water]", "notation": "A star marks what is bound to the surface. Where an atom or a bond is called the face's, it may be the layer's.", "scope": "Only a few sorts of loss were searched, and “the by-product” is whatever leaves the layer. The co-reactant has to react within the layer. Any that splits elsewhere on the metal and diffuses in is left out. No other isomer of what leaves was searched.", "series": [{"series": "Selective deposition: a molecule's loss from a layer of benzaldehyde on each surface, by H₂O [water]", "what_changes": "the surface"}, {"series": "Selective deposition: a molecule's loss from a layer of each inhibitor on bare Ru(0001), by H₂O [water]", "what_changes": "the inhibitor"}, {"series": "Selective deposition: a molecule's loss from a layer of benzaldehyde on bare Ru(0001), by each co-reactant", "what_changes": "the co-reactant"}], "method": {"slab": "The slab was cut from the bulk crystal, with 4 atomic layers. The lowest 2 are held at the bulk's places. Its pattern was then repeated in a wider cell. It carries a layer of C₇H₅O from benzaldehyde, held by C–Ru and O–Ru bonds (benzaldehyde → C₇H₅O* + ½ H₂), with 4 in the cell, or 2.5 per nm². Learned potentials proposed that packing, and it's full by our own criterion. For each sort of loss up to three molecules were tried, from the half that the potential finds better held (or the nearest pairs, for a disulfide), and the easiest is given. A weaker one may go sooner, and the last ones later. For this record DFT relaxed all but the 50 held atoms of the slab's 152 (Ru₁₀₀C₂₈H₂₀O₄), in a periodic cell of 13.49 by 13.49 Å at 120° (1.57 nm²) that is 27.5 Å high.", "dft": "Plane-wave PAW DFT, with a cutoff of 540 eV (around which the plane waves fade out), a 2×2 mesh of k-points shifted from Γ by 0.5 and 0.5 of a step, Gaussian smearing of 0.2 eV and a dipole correction. Each gas is one molecule in a box, at the same cutoff. Structures were converged on r²SCAN+rVV10's own forces, to 0.03 eV/Å unless a doubt says otherwise, by our optimiser, in which a learned potential only chooses the next point. Each energy is then a single point with a search for lower electronic states, magnetic ones included. The values in optB88-vdW, rev-vdW-DF2 and RPBE are such single points on r²SCAN+rVV10's structures, and not those methods' own minima or saddles. RPBE has no dispersion term, so can put a state that dispersion binds, as it does a large adsorbed molecule, far too high.", "search_for_poses": "The bound state is the lowest unreacted one that the searches for reactions met, so only places near the reacting sites were tried.", "search_for_reactions": "The sorts of reaction were chosen by rule, from the molecule's groups and the face's sites. Each was searched with the potential PET-MAD (PET-MAD-S 1.6, learned from r²SCAN without spin), with D3(BJ) added, from many docked starts at a few sites of each kind, by climbing from half-made bonds and by driving them. DFT followed the likeliest paths of the likeliest sorts, going by their tops and by how firmly their products are held. A product is its own path's unless its outcome says otherwise, and a lower one may lie at another site. A saddle has a negative curvature in DFT, and was followed down on both sides. No barrier was searched for between the gas, the bound state and a path's own start. A lower path, or another reaction altogether, may exist.", "warnings": "The optimiser's points go through the program's interface for dynamics, which can warn of a trajectory's energy whenever the search jumps to an unrelated structure. A real change of electronic state at a given structure shows against its single point, and is then listed as a doubt.", "states": "All of these are r²SCAN+rVV10's, unless a key names another method. An atom's number is its place in the cell, and a bonded neighbour is any atom within about 1.3 times the sum of the covalent radii, which at a saddle can be a mere contact. Energies count from the surface before the step, with any arriving gas far away. An imaginary wavenumber is from DFT's curvature along a direction that the optimiser's model gave, so its size is a lower limit. Where a molecule has no bound empty level, its LUMO is a state of its box. A d band's centre is taken from 10 eV below the Fermi level to 5 eV above. The dipole is the whole cell's, and is positive where its positive end is on top. Lists of vibrations hold the other atoms still, and so can give a smaller imaginary one. Positions are those of the molecule and the atoms that hold it, with the vacuum along +z."}, "known_errors": ["This method's transition states missed our check against measurements: r²SCAN+rVV10 put 18 of 19, mostly of small molecules on silicon and metals, lower against the gas than experiments do, and was off by 0.38 eV on average (76% of their mean size, or 3.7 decades in a rate at 250 °C), and rev-vdW-DF2 by 0.30 eV (59%). A second check judged r²SCAN+rVV10's mean errors by pass marks that we fixed beforehand. Its measurements are mostly of small molecules, and its desorptions mostly of weakly bound ones, near 200 K. The 55 free-energy barriers to desorption from metals were 22% off, mostly too high, which passes, but is no better than guessing one value for all (rev-vdW-DF2 was 30% off, mostly too low, and misses). Without Au and Ag r²SCAN+rVV10's error is 32%, which would miss. The 31 on bare oxides and graphite were 18% off, which passes (rev-vdW-DF2 was 29% off, and misses). The 20 prefactors of desorption were 1.5 decades off, mostly too high, which only just passes, but is no better than guessing one value for all. The 16 free-energy barriers to a first reaction on metals were 26% off, mostly too low, which misses (rev-vdW-DF2 was 26% off, mostly too low, and misses). The 14 free-energy barriers to a layer's decomposition on metals were 51% off, mostly too high, which misses, and is no better than guessing one value for all (rev-vdW-DF2 was 50% off, and misses). The worst was four times too high, in a perfect layer that left its fragments no free site, and 3 more layers gave no value. The 10 chances that a precursor reacts at a collision were 4.2 decades off, too high in 8, which misses, and is no better than guessing one value for all (rev-vdW-DF2 was 4.0 decades off, too high in 8, and misses). About half of those references are our estimates from the dose that saturates a face, whereas the calculation is for its best site. The 12 chances that H₂ or CH₄ reacts at a collision with a metal were 1.6 decades off, too high in 12, which passes (rev-vdW-DF2 was 1.0 decades off, too high in 10, and passes). The 43 full layers' densities were 27% off, which misses. On metals the outcome was right for 42 of 43 molecules that react on heating, and 18 of 27 that leave whole, which misses. Another 5 of its slowest cases hadn't ended. No rate was checked for a precursor of Mo, Ru or Hf, on a native oxide, or for any precursor on a layer.", "Outside the rates, energies are electronic ones, extrapolated to no smearing, with no zero-point, thermal or entropy terms and no spin–orbit coupling. They hold for this slab and coverage, and the slab's size wasn't varied for this case.", "The layer is one small, perfect patch, and its neighbours' rearranging adds noise to every energy. A molecule beside a gap, a step or an earlier loss may go much sooner. One that has made further bonds to the face or to its neighbours, which this layer leaves out, may go much later.", "These are calculated steps on ideal slabs, and no forecast of whether or where a film grows, even where the methods agree. A rule that we built on such steps called 22 of 50 published cases of selective deposition rightly (44%), where always saying “no selectivity” gets 25."], "doubts": ["Some of these results are doubtful; see the notes after them."], "binding": {"value": {"quantity": "adsorption energy, which is negative where it binds. With its sign turned it's the barrier to desorption, if none lies in the way of adsorption"}, "held_by": "1 bond between its O and the face's Ru and 2 hydrogen bonds between its H and the face's O", "shortest_distances_Å": {"its O to the face's Ru": 2.19, "its H to the face's O": 1.56}, "its_most_stretched_bond": "O–H, by 4%", "states": {"the surface alone": {"bonded_neighbours_Å": {"Ru80": "9 Ru at 2.54 to 2.72", "O114": "C115 1.29, Ru96 2.13"}, "bader_charges_e": {"Ru80": 0.08, "O114": -1.14}, "work_function_eV": 3.82, "d_band_centres_from_the_fermi_level_eV": {"Ru80": -1.78}, "dipole_e_Å": 1.12}, "the free molecule": {"bonded_neighbours_Å": {"O153": "H154 0.96, H155 0.96", "H154": "O153 0.96"}, "bader_charges_e": {"O153": -1.13, "H154": 0.57}, "homo_lumo_gap_eV": {"r²SCAN+rVV10": 7.22}}, "the bound molecule": {"bonded_neighbours_Å": {"Ru80": "O153 2.19, 9 Ru at 2.55 to 2.74", "O114": "C115 1.32, Ru96 2.15", "O153": "H155 0.98, H154 1.00, Ru80 2.19", "H154": "O153 1.00"}, "bader_charges_e": {"Ru80": 0.2, "O114": -1.17, "O153": -1.23, "H154": 0.65, "sum over the atoms from the gas": 0.05}, "work_function_eV": 3.74, "dipole_e_Å": 1.19}}, "vibrations": {"method": "r²SCAN+rVV10, harmonic, with imaginary wavenumbers written as negative", "moving_atoms": "H2O3", "zero_point_energy_less_the_reactants_eV": 0.13, "wavenumbers_per_cm": [3359, 3021, 1518, 968, 831, 797, 789, 704, 505, 454, 358, 320, 272, 256, 210]}, "positions_Å": "Ru80 14.85 0.75 12.30; Ru96 13.49 -1.57 12.29; O114 13.08 -1.28 14.38; C115 12.13 -0.47 13.95; O153 15.01 0.32 14.44; H154 14.37 -0.43 14.61; H155 15.95 0.08 14.63"}, "reactions": [{"sort": "the group's replacement by the co-reactant", "equation": "C₇H₅O* + H₂O → benzaldehyde + OH* (path 1 of 2)", "reacting_bonds": {"bonds_to_form": ["H154–C115"], "bonds_to_break": ["O153–H154"], "pairs_that_the_search_drew_together": ["O153–Ru80"], "bonds_free_to_break_or_stay": ["O114–Ru96", "C115–Ru76", "C115–Ru96", "C115–Ru97", "C116–Ru97", "C117–Ru97", "C118–Ru98", "C119–Ru98", "C120–Ru77", "C121–Ru77"]}, "outcome": "One saddle was found on the path. DFT relaxed another start at this site to a minimum with the by-product still adsorbed, and that gives the products on the surface. It's also the other path's product. This path wasn't joined to it.", "values": [{"quantity": "barrier, from the bound molecule to the highest saddle"}, {"quantity": "energy of the highest saddle, from the reactants apart", "eV": {"optB88-vdW": 0.87, "rev-vdW-DF2": 0.92, "RPBE": 1.7}}, {"quantity": "reaction energy with all the products on the surface, from the reactants apart", "eV": {"r²SCAN+rVV10": -1.08, "optB88-vdW": -1.04, "rev-vdW-DF2": -0.95, "RPBE": -0.14}, "agreement": "The slab's 3 methods with dispersion agree on the sign, and span 0.13 eV, or 12% of r²SCAN+rVV10's value. RPBE, without dispersion, has the same sign as r²SCAN+rVV10."}, {"quantity": "reaction energy with the by-product in the gas, from the reactants apart", "eV": {"r²SCAN+rVV10": 2.61, "optB88-vdW": 1.96, "rev-vdW-DF2": 2.3, "RPBE": 0.18}, "agreement": "The slab's 3 methods with dispersion agree on the sign, and span 0.65 eV, or 25% of r²SCAN+rVV10's value. RPBE, without dispersion, has the same sign as r²SCAN+rVV10."}, {"quantity": "desorption energy of the by-product, which includes the surface's relaxation afterwards, with no barrier searched for"}], "states": [{"state": "the path's start", "is": "a minimum", "energy_eV": -0.63, "lengths_Å": {"H154–C115": 2.41, "O153–H154": 1.02, "O153–Ru80": 2.27, "O114–Ru96": 2.19, "C115–Ru76": 2.04, "C115–Ru96": 2.42, "C115–Ru97": 2.38, "C116–Ru97": 2.21, "C117–Ru97": 2.22, "C118–Ru98": 2.32, "C119–Ru98": 2.2, "C120–Ru77": 2.39, "C121–Ru77": 2.18}, "bonded_neighbours_Å": {"Ru76": "C115 2.04, 9 Ru at 2.58 to 2.76", "Ru77": "C121 2.18, C120 2.39, 9 Ru at 2.62 to 2.76", "Ru80": "O153 2.27, 9 Ru at 2.54 to 2.73", "Ru96": "O114 2.19, C115 2.42, 9 Ru at 2.56 to 2.71", "Ru97": "C116 2.21, C117 2.22, C115 2.38, 9 Ru at 2.63 to 2.74", "Ru98": "C119 2.20, C118 2.32, 9 Ru at 2.66 to 2.76", "O114": "C115 1.32, Ru96 2.19", "C115": "O114 1.32, C116 1.46, Ru76 2.04, Ru97 2.38, Ru96 2.42", "C116": "C117 1.44, C121 1.46, C115 1.46, Ru97 2.21", "C117": "H122 1.08, C116 1.44, C118 1.45, Ru97 2.22", "C118": "H123 1.09, C119 1.42, C117 1.45, Ru98 2.32", "C119": "H124 1.08, C118 1.42, C120 1.45, Ru98 2.20", "C120": "H125 1.09, C121 1.41, C119 1.45, Ru77 2.39", "C121": "H126 1.08, C120 1.41, C116 1.46, Ru77 2.18", "O153": "H155 0.97, H154 1.02, Ru80 2.27, Ru100 2.38", "H154": "O153 1.02"}, "bader_charges_e": {"Ru76": 0.17, "Ru77": 0.11, "Ru80": 0.17, "Ru96": 0.2, "Ru97": 0.14, "Ru98": 0.1, "O114": -1.18, "C115": 0.41, "C116": -0.09, "C117": -0.11, "C118": -0.11, "C119": -0.1, "C120": -0.12, "C121": -0.11, "O153": -1.24, "H154": 0.66, "sum over the atoms from the gas": 0.05}, "work_function_eV": 3.65, "dipole_e_Å": 1.27, "other_bonds_since_the_reactants": "Ru100–O153 formed, and Ru100–O140 and Ru100–C141 parted"}, {"state": "the saddle", "is": "a saddle", "lengths_Å": {"H154–C115": 1.38, "O153–H154": 1.28, "O153–Ru80": 2.1, "O114–Ru96": 2.05, "C115–Ru76": 2.3, "C115–Ru96": 2.45, "C115–Ru97": 2.65, "C116–Ru97": 2.27, "C117–Ru97": 2.22, "C118–Ru98": 2.29, "C119–Ru98": 2.23, "C120–Ru77": 2.31, "C121–Ru77": 2.23}, "angles_deg": {"O153–H154–C115": 141, "Ru76–C115–H154": 81, "Ru96–C115–H154": 90, "Ru97–C115–H154": 144}, "imaginary_wavenumber_per_cm": 1537, "bonded_neighbours_Å": {"Ru76": "C115 2.30, 9 Ru at 2.57 to 2.76", "Ru77": "C121 2.23, C120 2.31, 9 Ru at 2.62 to 2.76", "Ru80": "O153 2.10, 9 Ru at 2.55 to 2.75", "Ru96": "O114 2.05, C115 2.45, 9 Ru at 2.56 to 2.71", "Ru97": "C117 2.22, C116 2.27, 9 Ru at 2.59 to 2.74", "Ru98": "C119 2.23, C118 2.29, 9 Ru at 2.68 to 2.74", "O114": "C115 1.32, Ru96 2.05", "C115": "O114 1.32, H154 1.38, C116 1.46, Ru76 2.30, Ru96 2.45", "C116": "C117 1.44, C121 1.46, C115 1.46, Ru97 2.27", "C117": "H122 1.08, C116 1.44, C118 1.45, Ru97 2.22", "C118": "H123 1.09, C119 1.42, C117 1.45, Ru98 2.29", "C119": "H124 1.08, C118 1.42, C120 1.45, Ru98 2.23", "C120": "H125 1.08, C121 1.41, C119 1.45, Ru77 2.31", "C121": "H126 1.08, C120 1.41, C116 1.46, Ru77 2.23", "O153": "H155 0.96, Ru80 2.10", "H154": "C115 1.38"}, "bader_charges_e": {"Ru76": 0.11, "Ru77": 0.11, "Ru80": 0.24, "Ru96": 0.26, "Ru97": 0.14, "Ru98": 0.09, "O114": -1.11, "C115": 0.34, "C116": -0.1, "C117": -0.12, "C118": -0.11, "C119": -0.1, "C120": -0.11, "C121": -0.12, "O153": -1.11, "H154": 0.44}, "work_function_eV": 3.77, "dipole_e_Å": 1.16, "other_bonds_since_the_reactants": "Ru100–O140 parted"}, {"state": "the path's end", "is": "a minimum", "energy_eV": -0.73, "lengths_Å": {"H154–C115": 1.09, "O153–H154": 3.07, "O153–Ru80": 2.11, "O114–Ru96": 2.03, "C115–Ru76": 2.24, "C115–Ru96": 2.68, "C115–Ru97": 2.98, "C116–Ru97": 2.43, "C117–Ru97": 2.17, "C118–Ru98": 2.32, "C119–Ru98": 2.21, "C120–Ru77": 2.33, "C121–Ru77": 2.2}, "bonded_neighbours_Å": {"Ru76": "C115 2.24, 9 Ru at 2.58 to 2.76", "Ru77": "C121 2.20, C120 2.33, 9 Ru at 2.63 to 2.74", "Ru80": "O153 2.11, 9 Ru at 2.55 to 2.74", "Ru96": "O114 2.03, 9 Ru at 2.57 to 2.72", "Ru97": "C117 2.17, C116 2.43, 9 Ru at 2.53 to 2.74", "Ru98": "C119 2.21, C118 2.32, 9 Ru at 2.67 to 2.74", "O114": "C115 1.34, Ru96 2.03", "C115": "H154 1.09, O114 1.34, C116 1.46, Ru76 2.24", "C116": "C117 1.44, C121 1.45, C115 1.46, Ru97 2.43", "C117": "H122 1.08, C116 1.44, C118 1.45, Ru97 2.17", "C118": "H123 1.09, C119 1.42, C117 1.45, Ru98 2.32", "C119": "H124 1.08, C118 1.42, C120 1.45, Ru98 2.21", "C120": "H125 1.09, C121 1.42, C119 1.45, Ru77 2.33", "C121": "H126 1.08, C120 1.42, C116 1.45, Ru77 2.20", "O153": "H155 0.97, Ru80 2.11, Ru100 2.14", "H154": "C115 1.09"}, "bader_charges_e": {"Ru76": 0.11, "Ru77": 0.11, "Ru80": 0.26, "Ru97": 0.13, "Ru98": 0.1, "O114": -1.09, "C115": 0.55, "C116": -0.1, "C117": -0.12, "C118": -0.12, "C119": -0.1, "C120": -0.11, "C121": -0.12, "O153": -1.09, "H154": 0.03}, "work_function_eV": 3.81, "dipole_e_Å": 1.13, "other_bonds_since_the_reactants": "Ru100–O153 formed, and Ru100–O140 and Ru100–C141 parted"}, {"state": "the surface after the step", "is": "a minimum", "lengths_Å": {"O153–Ru80": 2.15}, "bonded_neighbours_Å": {"Ru76": "9 Ru at 2.53 to 2.76", "Ru77": "9 Ru at 2.56 to 2.69", "Ru80": "O153 2.15, 9 Ru at 2.55 to 2.77", "Ru96": "9 Ru at 2.52 to 2.70", "Ru97": "9 Ru at 2.56 to 2.67", "Ru98": "9 Ru at 2.56 to 2.71", "O153": "H155 0.97, Ru100 2.14, Ru80 2.15"}, "bader_charges_e": {"Ru76": -0.03, "Ru77": -0.05, "Ru80": 0.21, "Ru96": 0.05, "Ru97": -0.08, "Ru98": -0.07, "O153": -1.12}, "work_function_eV": 4.03, "dipole_e_Å": 0.96, "other_bonds_since_the_reactants": "Ru100–O153 formed, and Ru100–O140 and Ru100–C141 parted"}, {"state": "the leaving gas", "is": "a molecule of C₇H₆O", "lengths_Å": {"H154–C115": 1.11}, "bonded_neighbours_Å": {"O114": "C115 1.21", "C115": "H154 1.11, O114 1.21, C116 1.47", "C116": "C121 1.39, C117 1.40, C115 1.47", "C117": "H122 1.08, C118 1.38, C116 1.40", "C118": "H123 1.08, C117 1.38, C119 1.39", "C119": "H124 1.08, C120 1.39, C118 1.39", "C120": "H125 1.08, C121 1.39, C119 1.39", "C121": "H126 1.09, C120 1.39, C116 1.39", "H154": "C115 1.11"}, "bader_charges_e": {"O114": -1.16, "C115": 1.07, "C116": -0.03, "C117": 0.0, "C118": 0.0, "C119": -0.01, "C120": 0.0, "C121": -0.02, "H154": 0.0}, "homo_lumo_gap_eV": {"r²SCAN+rVV10": 3.49}}, {"state": "the products together on the surface", "bonded_neighbours_Å": {"Ru76": "C115 2.21, 9 Ru at 2.58 to 2.76", "Ru77": "C121 2.19, C120 2.36, 9 Ru at 2.63 to 2.75", "Ru80": "O153 2.11, 9 Ru at 2.55 to 2.74", "Ru96": "O114 2.10, 9 Ru at 2.56 to 2.72", "Ru97": "C117 2.16, C116 2.44, 9 Ru at 2.53 to 2.75", "Ru98": "C119 2.19, C118 2.34, 9 Ru at 2.66 to 2.75", "O114": "C115 1.36, Ru96 2.10", "C115": "H154 1.09, O114 1.36, C116 1.46, Ru76 2.21", "C116": "C117 1.43, C121 1.45, C115 1.46, Ru97 2.44", "C117": "H122 1.08, C116 1.43, C118 1.45, Ru97 2.16", "C118": "H123 1.09, C119 1.42, C117 1.45, Ru98 2.34", "C119": "H124 1.08, C118 1.42, C120 1.45, Ru98 2.19", "C120": "H125 1.09, C121 1.42, C119 1.45, Ru77 2.36", "C121": "H126 1.08, C120 1.42, C116 1.45, Ru77 2.19", "O153": "H155 0.99, Ru80 2.11, Ru100 2.14", "H154": "C115 1.09"}, "bader_charges_e": {"Ru76": 0.12, "Ru77": 0.1, "Ru80": 0.25, "Ru96": 0.25, "Ru97": 0.13, "Ru98": 0.1, "O114": -1.13, "C115": 0.5, "C116": -0.1, "C117": -0.12, "C118": -0.12, "C119": -0.1, "C120": -0.11, "C121": -0.12, "O153": -1.11, "H154": 0.02}, "work_function_eV": 3.84, "dipole_e_Å": 1.11}], "vibrations_at_its_top": {"method": "r²SCAN+rVV10, harmonic, with imaginary wavenumbers written as negative", "moving_atoms": "C7H8O3", "zero_point_energy_less_the_reactants_eV": -0.02, "wavenumbers_per_cm": [3806, 3190, 3168, 3157, 3151, 3127, 3048, 1584, 1477, 1440, 1418, 1384, 1361, 1286, 1246, 1217, 1192, 1153, 1130, 1079, 1010, 991, 939, 899, 875, 863, 853, 834, 821, 805, 781, 735, 645, 623, 577, 548, 503, 489, 478, 429, 401, 401, 381, 371, 328, 315, 309, 283, 278, 227, 160, 123, 114, -1538]}, "positions_Å": {"the saddle": "Ru76 12.18 0.78 12.33; Ru77 9.42 0.79 12.38; Ru80 14.84 0.74 12.29; Ru96 13.46 -1.60 12.28; Ru97 10.75 -1.56 12.34; Ru98 8.07 -1.59 12.45; O114 13.04 -1.66 14.29; C115 12.35 -0.55 14.19; C116 10.91 -0.66 14.41; C117 10.30 -1.96 14.48; C118 8.85 -2.05 14.55; C119 8.05 -0.88 14.56; C120 8.69 0.43 14.54; C121 10.09 0.54 14.49; H122 10.89 -2.79 14.83; H123 8.43 -2.97 14.96; H124 7.05 -0.94 14.97; H125 8.10 1.27 14.89; H126 10.57 1.46 14.82; O153 14.73 0.22 14.32; H154 13.46 0.26 14.40; H155 15.24 0.82 14.87"}}, {"sort": "the group's replacement by the co-reactant", "equation": "C₇H₅O* + H₂O → benzaldehyde + OH* (path 2 of 2)", "reacting_bonds": {"bonds_to_form": ["H154–C115"], "bonds_to_break": ["O153–H154"], "pairs_that_the_search_drew_together": ["O153–Ru80"], "bonds_free_to_break_or_stay": ["O114–Ru96", "C115–Ru76", "C115–Ru96", "C115–Ru97", "C116–Ru97", "C117–Ru97", "C118–Ru98", "C119–Ru98", "C120–Ru77", "C121–Ru77"]}, "outcome": "One saddle was found on the path.", "values": [{"quantity": "barrier, from the bound molecule to the highest saddle"}, {"quantity": "energy of the highest saddle, from the reactants apart", "eV": {"r²SCAN+rVV10": 0.54, "optB88-vdW": 0.62, "rev-vdW-DF2": 0.66, "RPBE": 1.41}, "agreement": "The slab's 3 methods with dispersion agree on the sign, and span 0.12 eV, or 22% of r²SCAN+rVV10's value. RPBE, without dispersion, has the same sign as r²SCAN+rVV10."}, {"quantity": "reaction energy with all the products on the surface, from the reactants apart", "eV": {"r²SCAN+rVV10": -1.08, "optB88-vdW": -1.04, "rev-vdW-DF2": -0.95, "RPBE": -0.14}, "agreement": "The slab's 3 methods with dispersion agree on the sign, and span 0.13 eV, or 12% of r²SCAN+rVV10's value. RPBE, without dispersion, has the same sign as r²SCAN+rVV10."}, {"quantity": "reaction energy with the by-product in the gas, from the reactants apart", "eV": {"r²SCAN+rVV10": 2.72, "optB88-vdW": 2.04, "rev-vdW-DF2": 2.39, "RPBE": 0.28}, "agreement": "The slab's 3 methods with dispersion agree on the sign, and span 0.68 eV, or 25% of r²SCAN+rVV10's value. RPBE, without dispersion, has the same sign as r²SCAN+rVV10."}, {"quantity": "desorption energy of the by-product, which includes the surface's relaxation afterwards, with no barrier searched for"}], "states": [{"state": "the saddle", "is": "a saddle", "energy_eV": 0.54, "lengths_Å": {"H154–C115": 1.36, "O153–H154": 1.33, "O153–Ru80": 2.11, "O114–Ru96": 2.08, "C115–Ru76": 2.26, "C115–Ru96": 2.45, "C115–Ru97": 2.56, "C116–Ru97": 2.24, "C117–Ru97": 2.23, "C118–Ru98": 2.29, "C119–Ru98": 2.22, "C120–Ru77": 2.33, "C121–Ru77": 2.21}, "angles_deg": {"O153–H154–C115": 142, "Ru76–C115–H154": 75, "Ru96–C115–H154": 91, "Ru97–C115–H154": 141}, "imaginary_wavenumber_per_cm": 1470, "bonded_neighbours_Å": {"Ru76": "C115 2.26, 9 Ru at 2.56 to 2.75", "Ru77": "C121 2.21, C120 2.33, 9 Ru at 2.62 to 2.75", "Ru80": "O153 2.11, 9 Ru at 2.56 to 2.75", "Ru96": "O114 2.08, C115 2.45, 9 Ru at 2.56 to 2.72", "Ru97": "C117 2.23, C116 2.24, 9 Ru at 2.60 to 2.74", "Ru98": "C119 2.22, C118 2.29, 9 Ru at 2.67 to 2.74", "O114": "C115 1.32, Ru96 2.08", "C115": "O114 1.32, H154 1.36, C116 1.45, Ru76 2.26, Ru96 2.45", "C116": "C117 1.44, C115 1.45, C121 1.46, Ru97 2.24", "C117": "H122 1.08, C116 1.44, C118 1.45, Ru97 2.23", "C118": "H123 1.09, C119 1.42, C117 1.45, Ru98 2.29", "C119": "H124 1.08, C118 1.42, C120 1.45, Ru98 2.22", "C120": "H125 1.08, C121 1.41, C119 1.45, Ru77 2.33", "C121": "H126 1.08, C120 1.41, C116 1.46, Ru77 2.21", "O153": "H155 0.97, Ru80 2.11", "H154": "C115 1.36"}, "bader_charges_e": {"Ru76": 0.12, "Ru77": 0.11, "Ru80": 0.25, "Ru96": 0.23, "Ru97": 0.14, "Ru98": 0.09, "O114": -1.13, "C115": 0.33, "C116": -0.1, "C117": -0.12, "C118": -0.11, "C119": -0.1, "C120": -0.11, "C121": -0.12, "O153": -1.1, "H154": 0.4}, "work_function_eV": 3.82, "dipole_e_Å": 1.12, "other_bonds_since_the_reactants": "Ru100–O140 parted"}, {"state": "the path's end", "is": "a minimum", "energy_eV": -1.08, "lengths_Å": {"H154–C115": 1.09, "O153–H154": 3.24, "O153–Ru80": 2.11, "O114–Ru96": 2.1, "C115–Ru76": 2.22, "C115–Ru96": 2.75, "C115–Ru97": 3.01, "C116–Ru97": 2.44, "C117–Ru97": 2.16, "C118–Ru98": 2.34, "C119–Ru98": 2.2, "C120–Ru77": 2.35, "C121–Ru77": 2.19}, "bonded_neighbours_Å": {"Ru76": "C115 2.22, 9 Ru at 2.58 to 2.76", "Ru77": "C121 2.19, C120 2.35, 9 Ru at 2.63 to 2.75", "Ru80": "O153 2.11, 9 Ru at 2.55 to 2.74", "Ru96": "O114 2.10, 9 Ru at 2.56 to 2.71", "Ru97": "C117 2.16, C116 2.44, 9 Ru at 2.53 to 2.75", "Ru98": "C119 2.20, C118 2.34, 9 Ru at 2.67 to 2.75", "O114": "C115 1.36, Ru96 2.10", "C115": "H154 1.09, O114 1.36, C116 1.46, Ru76 2.22", "C116": "C117 1.43, C121 1.45, C115 1.46, Ru97 2.44", "C117": "H122 1.08, C116 1.43, C118 1.45, Ru97 2.16", "C118": "H123 1.09, C119 1.42, C117 1.45, Ru98 2.34", "C119": "H124 1.08, C118 1.42, C120 1.45, Ru98 2.20", "C120": "H125 1.09, C121 1.42, C119 1.45, Ru77 2.35", "C121": "H126 1.08, C120 1.42, C116 1.45, Ru77 2.19", "O153": "H155 0.99, Ru80 2.11, Ru100 2.13", "H154": "C115 1.09"}, "bader_charges_e": {"Ru76": 0.12, "Ru77": 0.1, "Ru80": 0.25, "Ru96": 0.25, "Ru97": 0.13, "Ru98": 0.1, "O114": -1.13, "C115": 0.5, "C116": -0.1, "C117": -0.12, "C118": -0.12, "C119": -0.1, "C120": -0.11, "C121": -0.12, "O153": -1.11, "H154": 0.02}, "work_function_eV": 3.84, "dipole_e_Å": 1.11, "other_bonds_since_the_reactants": "Ru100–O153 formed, and Ru100–O140 and Ru100–C141 parted"}, {"state": "the surface after the step", "is": "a minimum", "lengths_Å": {"O153–Ru80": 2.16}, "bonded_neighbours_Å": {"Ru76": "9 Ru at 2.53 to 2.76", "Ru77": "9 Ru at 2.56 to 2.69", "Ru80": "O153 2.16, 9 Ru at 2.55 to 2.77", "Ru96": "9 Ru at 2.51 to 2.70", "Ru97": "9 Ru at 2.56 to 2.67", "Ru98": "9 Ru at 2.56 to 2.71", "O153": "H155 0.97, Ru80 2.16, Ru100 2.17"}, "bader_charges_e": {"Ru76": -0.04, "Ru77": -0.05, "Ru80": 0.21, "Ru96": -0.03, "Ru97": -0.08, "Ru98": -0.07, "O153": -1.08}, "work_function_eV": 4.04, "dipole_e_Å": 0.95, "other_bonds_since_the_reactants": "Ru100–O153 formed, and Ru100–O140 and Ru100–C141 parted"}]}], "rates": {"about": "Rates are by transition-state theory, from each named method's energies on r²SCAN+rVV10's structures, with a value for each temperature. The spread is the range of the methods' logarithms. rev-vdW-DF2 and optB88-vdW are close kin, so their agreement shows little. Gases are ideal, with their translation, rigid rotation, symmetry number and spin. Calculated vibrations are r²SCAN+rVV10's harmonic ones, of the whole molecule and of the surface's light atoms that it engages. A small imaginary one counts as real, and any under 50 cm⁻¹ is raised to that. Estimated vibrations come from a rule of ours, which turns a gas's rigid motions into soft vibrations and is fitted to calculated ones, so their prefactors are only typical ones. On 919 calculated states, most of them outside that fit, it misses the free energy's thermal part by 12% on average (about 13-fold in a rate at 280 °C), and by far more with bulky ligands, so it's shifted to match a like calculated state where there is one. Every site is taken to cover 0.2 nm², to match the calculated one, to ignore its neighbours and to trap each molecule that strikes it while it's empty. Desorption follows from that by detailed balance. “At once” marks a constant over kT/h, about 10¹³ s⁻¹, where this theory fails and no spread is given. A reaction's rate is how fast an unreacted site is converted for good, if that were its only reaction. A layer's group that leaves as a molecule counts as lost only once it's in the gas. The rate includes the wait for a molecule, so it can't exceed the collisions, and methods that all reach that limit may still differ on the barrier. Tunnelling, other conformers and a weakly bound molecule's free gliding are left out, so the spread isn't the whole error. These are single steps on an ideal face, and not rates of growth.", "celsius": [150, 250, 350, 450], "gas_pressure_Pa": 10, "log10_collisions_with_a_site_per_second": [4.8, 4.7, 4.7, 4.7], "the_whole_molecule": {"vibrations": "calculated", "entropy_of_adsorption_J_per_mol_K_at_250_C_and_1_bar": -169, "desorption": {"log10_prefactor_per_second_at_250_C": 17.4, "log10_rate_constant_per_second": {"r²SCAN+rVV10": [9.6, 11.1, 12.1, 12.8], "rev-vdW-DF2": [11.6, 12.7, "at once", "at once"], "optB88-vdW": [11.2, 12.4, "at once", "at once"], "spread": [2.0, 1.6, null, null]}}, "log10_share_of_sites_taken_if_it_did_not_react": {"r²SCAN+rVV10": [-4.8, -6.3, -7.4, -8.1], "rev-vdW-DF2": [-6.8, -8.0, -8.8, -9.3], "optB88-vdW": [-6.4, -7.7, -8.5, -9.1], "spread": [2.0, 1.7, 1.4, 1.2]}}, "reactions": [{"equation": "C₇H₅O* + H₂O → benzaldehyde + OH* (path 1 of 2)", "vibrations": "calculated", "over_its_transition_state_from_the_bound_molecule": {"log10_prefactor_per_second_at_250_C": 13.5, "log10_rate_constant_per_second": {"rev-vdW-DF2": [-3.1, 0.1, 2.2, 3.8], "optB88-vdW": [-2.8, 2.4, 3.9]}}, "desorption_of_its_by_product": {"log10_prefactor_per_second_at_250_C": 20.6, "log10_rate_constant_per_second": {"r²SCAN+rVV10": [-23.4, -14.9, -9.3, -5.2], "rev-vdW-DF2": [-18.0, -10.6, -5.6, -2.0], "optB88-vdW": [-15.0, -8.2, -3.6]}}, "log10_chance_that_a_colliding_molecule_reacts_before_it_leaves": {"r²SCAN+rVV10": [-28.9, -22.8, -18.7, -15.7], "rev-vdW-DF2": [-25.1, -19.7, -16.1, -13.5], "optB88-vdW": [-21.1, -16.5, -13.4, -11.1], "spread": [7.8, 6.3, 5.3, 4.6]}, "log10_rate_per_site_per_second_if_it_were_the_only_reaction": {"r²SCAN+rVV10": [-24.2, -18.1, -14.0, -11.0], "rev-vdW-DF2": [-20.4, -15.0, -11.4, -8.8], "optB88-vdW": [-16.3, -11.7, -8.7, -6.5], "spread": [7.9, 6.4, 5.3, 4.5]}}, {"equation": "C₇H₅O* + H₂O → benzaldehyde + OH* (path 2 of 2)", "vibrations": "calculated and estimated", "over_its_transition_state_from_the_bound_molecule": {"log10_prefactor_per_second_at_250_C": 13.3, "log10_rate_constant_per_second": {"r²SCAN+rVV10": [-0.8, 3.7, 5.1], "rev-vdW-DF2": [-0.2, 2.4, 4.1, 5.4], "optB88-vdW": [-0.1, 2.5, 4.2, 5.5]}}, "log10_rate_per_site_per_second_if_it_were_the_only_reaction": {"r²SCAN+rVV10": [-25.4, -19.1, -14.8, -11.8], "rev-vdW-DF2": [-21.4, -15.9, -12.1, -9.4], "optB88-vdW": [-17.3, -12.5, -9.3, -7.0], "spread": [8.1, 6.6, 5.5, 4.8]}}]}, "notes_on_the_results": {"doubts": ["The layer is crowded, in that its weakest molecule gains 1.9 eV less than a lone one in r²SCAN+rVV10. Any one molecule's loss can relieve that, so a fast loss may only thin the layer.", "The face has rearranged under the bound molecule, in that 1 of its Ru–O bonds parted. The binding includes that, and no barrier to it was searched for."]}, "run_times": ["r²SCAN+rVV10 relaxation, with the learned potential PET-MAD choosing the steps, 11 runs (141 to 155 atoms): 252 to 2,095 s each on 16 vCPUs (AMD EPYC, Intel Xeon).", "r²SCAN+rVV10 single point, with a search for lower electronic states, 17 runs (141 to 155 atoms): 1,598 to 6,568 s each on 16 vCPUs (AMD EPYC, Intel Xeon).", "r²SCAN+rVV10 relaxation of a molecule in the DFT code, with the learned potential PET-MAD choosing the steps, 3 runs (3 to 14 atoms): 14 to 46 s each on 8 vCPUs (AMD EPYC, Intel Xeon).", "r²SCAN+rVV10 single point of a molecule in the DFT code, with a search for lower electronic states, 3 runs (3 to 14 atoms): 15 to 149 s each on 8 vCPUs (AMD EPYC, Intel Xeon).", "search for the step's paths with the learned potential PET-MAD and D3(BJ) (155 atoms): 4,207 s on 32 vCPUs (Intel Xeon).", "r²SCAN+rVV10 search for saddles and their ends in the DFT code, with the learned potential PET-MAD choosing the steps, 2 runs (155 atoms): 2,115 to 12,936 s each on 16 vCPUs (AMD EPYC, Intel Xeon).", "anneals by molecular dynamics, and relaxations with a learned potential, and not DFT, 2 runs (141 atoms): 47 to 74 s each on one shared H100.", "rev-vdW-DF2 single point of a molecule in the DFT code, with a search for lower electronic states, 3 runs (3 to 14 atoms): 9 to 24 s each on 8 vCPUs (AMD EPYC).", "optB88-vdW single point of a molecule in the DFT code, with a search for lower electronic states, 3 runs (3 to 14 atoms): 16 to 25 s each on 8 vCPUs (AMD EPYC).", "RPBE single point of a molecule in the DFT code, with a search for lower electronic states, 3 runs (3 to 14 atoms): 6 to 14 s each on 8 vCPUs (AMD EPYC).", "rev-vdW-DF2 single point, with a search for lower electronic states, 2 runs (152 to 155 atoms): 1,025 to 1,064 s each on 16 vCPUs (AMD EPYC, Intel Xeon).", "optB88-vdW single point, with a search for lower electronic states, 2 runs (152 to 155 atoms): 804 to 2,419 s each on 16 vCPUs (AMD EPYC, Intel Xeon).", "RPBE single point, with a search for lower electronic states, 2 runs (152 to 155 atoms): 828 to 892 s each on 16 vCPUs (AMD EPYC, Intel Xeon).", "rev-vdW-DF2 single points on 4 structures in the DFT code, with a search for lower electronic states, 2 runs (155 atoms): 3,196 to 4,544 s each on 16 vCPUs (AMD EPYC).", "optB88-vdW single points on 4 structures in the DFT code, with a search for lower electronic states, 2 runs (155 atoms): 4,003 to 5,485 s each on 16 vCPUs (AMD EPYC, Intel Xeon).", "RPBE single points on 4 structures in the DFT code, with a search for lower electronic states, 2 runs (155 atoms): 3,060 to 3,341 s each on 16 vCPUs (AMD EPYC).", "r²SCAN+rVV10 force constants by finite differences in the DFT code, 19 runs (141 to 155 atoms): 1,111 to 16,831 s each on 16 vCPUs (AMD EPYC, Intel Xeon).", "r²SCAN+rVV10 force constants by finite differences in the DFT code, 2 runs (3 to 14 atoms): 57 to 1,004 s each on 8 vCPUs (AMD EPYC, Intel Xeon)."]}